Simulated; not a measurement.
{"formula": "SrTe3O8", "space_group": "P4_2/m", "property": "point defect", "of": {"defect": "C on O's site", "site": ["O", "8k", 0.1852, 0.5901, 0.1947]}, "method": {"name": "r²SCAN supercell at one k-point, searched from several starting structures in PBEsol, relaxed in VASP, given its energies by single points in our DFT code, corrected for its size, and set against HSE06's band edges", "program": "VASP 6.6.1 for the supercells' structures, with our DFT code for their energies, our DFT code for the band edges and the permittivity, and pydefect 0.10.1 for the correction", "known_error": "Twenty-four acceptors' levels were 0.26 eV from measured ones on average, and mostly too deep; formation energies were 0.5 eV off for Schottky and Frenkel pairs, nearly all in halides, and a like calculation of neutral oxygen vacancies was 0.8 eV off. All those tests but the oxygen vacancies' had VASP's energies for the supercells, and not our DFT code's. The cells weren't relaxed again in our DFT code, which would usually change the energies only slightly. A capture's relaxation and emission peak are more sensitive to that."}, "notes": ["O₂ is taken as no richer than at 1000 K and 1 bar, and all else is at 0 K.", "The remaining notes are on the crystal's structure and ground state.", "The gap in r²SCAN is typically 20 to 30% too narrow, by our tests."], "caution": "Some of these results are doubtful; see the notes after them.", "values": {"host_band_gap_eV": 3.72, "stable_charges": [4, 3, 2, 1, 0], "further_charges_may_be_stable": true, "transition_levels": [{"charges": "+4/+3", "above_valence_band_eV": null, "below_conduction_band_eV": null}, {"charges": "+3/+2", "above_valence_band_eV": null, "below_conduction_band_eV": null}, {"charges": "+2/+1", "above_valence_band_eV": null, "below_conduction_band_eV": null}, {"charges": "+1/0", "above_valence_band_eV": 2.24, "below_conduction_band_eV": 1.48}], "formation_energy_with_fermi_level_at_valence_band_top_eV": {"+4": null, "+3": null, "+2": null, "+1": 4.59, "0": 6.83}, "formation_energy_with_fermi_level_in_mid_gap_eV": 6.1, "growth_for_these_energies": {"favours_the_defect": "most", "chemical_potentials_from_elements_at_0_K_eV": {"C": -2.15, "O": -1.27}, "in_equilibrium_with": ["solid TeO₂ from the Materials Project", "solid SrCO₃ from the Materials Project", "solid SrTe₂O₅ (structure by analogy)"]}, "unpaired_electrons": {"+4": null, "+3": 1, "+2": 0, "+1": 1, "0": 0}}, "structure": {"cell": {"a": 6.87, "c": 6.776}, "sites": [["Sr", "2e", 0, 0, 0.25], ["Te", "2c", 0, 0.5, 0], ["Te", "4j", 0.436, 0.2169, 0], ["O", "4j", 0.119, 0.2453, 0], ["O", "4j", 0.3231, 0.9541, 0], ["O", "8k", 0.1852, 0.5901, 0.1947]], "relaxed_in": "r²SCAN", "starting_structure": "a measured one from the Crystallography Open Database"}, "ground_state": {"method": "r²SCAN", "program": "our DFT code", "energy_above_hull_meV_per_atom": 0, "magnetic_order": "none"}, "notes_on_the_results": {"notes": ["Charges from +4 to −2 were calculated, in a supercell of 48 atoms whose images lie 9.6 Å apart. There, at one mean-value k-point, away from Γ, VASP relaxed 28 defect structures with PBEsol, and then, with r²SCAN, the best at each charge that the defect held. A relaxation stops, often at its first step in the second functional, once it is predicted to gain under 4 meV more in the first or 8 meV in the second, and that gain is counted. One that runs out of steps may have up to 50 meV left. The size correction (after Kumagai and Oba) uses a static permittivity of 19 to 30 by axis. Of three sites it is on the one that is lowest at a charge of −2, by 1.12 and 1.30 eV in PBEsol. Its other charges were started only there, and on another site its levels may differ.", "Aligned by the mean electrostatic potential, HSE06's valence-band top lies 0.51 eV below r²SCAN's, and its conduction-band bottom 0.28 eV above r²SCAN's, whose gap is 2.93 eV with the supercell's settings. These values leave out spin–orbit coupling, which narrows the ground state's gap by 0.03 eV. Unless it is said below, a deep level stays put while those edges move, so its depth changes by that edge's shift.", "The formation energies and levels are from single points in our DFT code with r²SCAN, at the same k-point, on the structures that VASP relaxed: the perfect cell's and the defect's at charges of +4, +3, +2, +1, 0, −1 and −2. The elements' energies are our DFT code's too, as the chemical potentials are. The structures, the spins, the orbitals that decide which states count and the relaxation that follows a capture are VASP's. So are r²SCAN's own gap and band edges above, and the energy by which the perfect crystal traps a carrier, which therefore compares only roughly with the energies here.", "At a charge of −2, it has 1 O at 1.23 Å and 1 Te at 2.19 Å, where O had 2 Te at 1.93 to 2.09 Å (of which 1 Te is now 2.21 Å away), and one O atom has moved 2.6 Å off its site. At a charge of 0, it has 1 O at 1.23 Å and 1 Te at 2.18 Å, where O had 2 Te at 1.93 to 2.09 Å (of which 1 Te is now 2.21 Å away), and lies 0.3 Å off the site, and one O atom has moved 2.6 Å off its site. At a charge of +1, with one unpaired electron and 60% of the atoms' spin on one C, one O and two Te, it has 1 O at 1.20 Å and 1 Te at 2.25 Å, where O had 2 Te at 1.93 to 2.09 Å (of which 1 Te is now 2.32 Å away), and lies 0.3 Å off the site, and one O atom has moved 2.7 Å off its site. At a charge of +2, it has 1 O at 1.19 Å, where O had 2 Te at 1.93 to 2.09 Å (of which 2 Te are now 2.53 to 3.76 Å away), and lies 1.7 Å off the site. At a charge of +3, with one unpaired electron and 67% of the atoms' spin on four O, three Te and one C, it has 1 O at 1.19 Å, where O had 2 Te at 1.93 to 2.09 Å (of which 2 Te are now 2.57 to 3.87 Å away), and lies 1.9 Å off the site, and one O atom has moved 0.7 Å off its site.", "At a charge of −2, but for the move of the conduction-band bottom to HSE06's, electrons are bound hardly more deeply than in the perfect crystal, if at all, and may lie on the host. So that charge isn't counted. Whether a charge more negative than 0 is stable isn't known, since that turns on an energy that this method can't give.", "These numbers aren't settled, and are only for information. With the Fermi level at the valence-band top, the formation energy came out at 9.90 eV at a charge of −1 and 12.42 eV at −2. Counted from the valence-band top, the runs put the level (0/−2) at 2.79 eV.", "The charges +3 and +1 came out stable by no more than this method's error, so they may not all be stable. Its structure at a charge of +4 isn't described here, and may differ by bonds that are broken or made. Only the nearest neighbours are listed, so longer bonds may be left out. HSE06 often makes so wide a gap too narrow, by a few tenths of an eV or, in the widest, by over 2 eV, so levels may lie further from one edge or both than is given, and one just inside the true gap may be missed. The edges' error also passes into the formation energies of charged states, and of those with a shallow or localised carrier.", "At one or more charges, the potentials at the distant atoms, on which the correction for the supercell's size is aligned, disagree among themselves. So that correction is unusually uncertain there, and the values that it's likeliest to spoil aren't given.", "With two or more holes, this defect may have a lower structure than the search found, since the atoms around it can then bond or move in more ways than were tried. So the values that this is likeliest to change aren't given, and the others are for the structures that were found."]}, "run_times": {"this_property": ["Our DFT code, r²SCAN single point, 9 runs: from 11 s (24 atoms, 36 k-points) to 56 s (48 atoms, 1 k-point, spin-polarised, charged cell) on 4 vCPUs (Intel Xeon), summing to 5.1 min.", "Our DFT code, HSE06 single point with band energies (24 atoms, 36 k-points, bands at 1 k-point): 76 s on 16 vCPUs (AMD EPYC).", "Our DFT code, r²SCAN single point with band energies (24 atoms, 54 k-points, bands at 4 k-points): 13 s on 4 vCPUs (AMD EPYC).", "Our DFT code, r²SCAN DFPT Γ-point phonons, permittivity and Born charges with their ground state (24 atoms, 36 k-points, further k-points of its own for the field's response): 92 s on 16 vCPUs (AMD EPYC).", "pydefect, finite-size charge corrections, 30 runs: 2 to 3 s each on 4 vCPUs, summing to 69 s.", "Its runs, timed or not, include those on the perfect crystal, and any on an element, but not those behind its hull of competing phases."]}}